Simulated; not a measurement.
{"formula": "ScB2", "space_group": "P6/mmm", "property": "the elastic constants, and the bulk, shear and Young's moduli", "method": {"name": "small strains, starting from the crystal as relaxed in r²SCAN", "program": "our DFT code", "run_in": "r²SCAN", "as_run": ["Our DFT code strained the relaxed crystal, in r²SCAN."], "in_general": "The cell is strained slightly along each independent direction, its atoms are relaxed, and the elastic constants are read from the stresses, in the ground state's own method and magnetic order. The moduli are Hill's means for a dense polycrystal at 0 K. They say how a perfect crystal gives at first, and nothing of when it yields or breaks. Our DFT code, VASP or ABINIT gives the forces and stresses, and our own scripts fit the constants to them. Outside our DFT code they also relax the atoms, and they correct VASP's stress for its cutoff."}, "notes": ["Our DFT code strained the relaxed crystal, in r²SCAN."], "structure": {"cell": {"a": 3.142, "c": 3.526}, "sites": [["Sc", "1a", 0, 0, 0], ["B", "2d", "1/3", "2/3", 0.5]], "relaxed_in": "r²SCAN", "starting_structure": "a measured one from the Crystallography Open Database"}, "values": {"bulk_modulus_in_GPa": 196, "shear_modulus_in_GPa": 204, "Young's_modulus_in_GPa": 455}, "notes_on_the_results": {"notes": ["Elastic constants in GPa (atoms relaxed under strains of about 2%, x along a and y in the plane of a and b): C₁₁ = 514, C₁₂ = 46.7, C₁₃ = 64.4, C₃₃ = 397, C₄₄ = 189.", "A polycrystal, by Hill's mean: bulk modulus 196 GPa, shear modulus 204 GPa, Young's modulus 455 GPa, Poisson's ratio 0.11."]}, "run_times": {"this_calculation": ["Our DFT code, r²SCAN relaxation in a fixed cell for the elastic constants, 4 runs (3 atoms, 11,109 k-points): from 2 s (1 step) to 30 s (3 steps) on 16 vCPUs (AMD EPYC), summing to 52 s."]}}